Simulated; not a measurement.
{"formula": "Sr4MnN4", "space_group": "Pnma", "property": "electric field gradients and quadrupole couplings", "method": {"name": "r²SCAN", "program": "dft", "known_error": "In our tests on 74 crystals, none a known magnet or with a U, 83 quadrupole couplings lay typically 10% from the measured ones, but small ones can be far off, and in four salts with nearly degenerate d orbitals Fe's Mössbauer splittings were mostly 1.6 to 3 times too large."}, "notes": ["The gradients are for atoms at rest. Vzz is the tensor's principal value of largest size. A coupling is the size of eQVzz/h, for the isotope's tabulated quadrupole moment Q (Stone, IAEA, INDC(NDS)-0833, 2021). A site's number counts its element's sites in the structure's order.", "The gradients are those of the magnetic state, whose order, uneven filling of the orbitals or slight distortion can give a site a gradient or an asymmetry that the structure's symmetry forbids. Where it makes a site's atoms differ, the largest is given. An NQR line leaves out the hyperfine field of that order, which would split it.", "The remaining notes are on the crystal's structure and ground state.", "r²SCAN can choose the wrong magnetic order, or give one to a crystal that really has none."], "caution": "Some of these results are doubtful; see the notes after them.", "values": {"sites": {"Sr1": {"Vzz_1e21_V_per_m2": -13.0, "asymmetry": 0.53, "isotope": "87Sr", "quadrupole_coupling_size_MHz": 96.0, "highest_NQR_line_MHz": 15.6}, "Sr2": {"Vzz_1e21_V_per_m2": 10.1, "asymmetry": 0.31, "isotope": "87Sr", "quadrupole_coupling_size_MHz": 74.7, "highest_NQR_line_MHz": 12.4}, "Sr3": {"Vzz_1e21_V_per_m2": 7.72, "asymmetry": 0.87, "isotope": "87Sr", "quadrupole_coupling_size_MHz": 56.9, "highest_NQR_line_MHz": 8.88}, "Sr4": {"Vzz_1e21_V_per_m2": 12.3, "asymmetry": 0.72, "isotope": "87Sr", "quadrupole_coupling_size_MHz": 90.9, "highest_NQR_line_MHz": 14.5}, "Mn": {"Vzz_1e21_V_per_m2": -6.98, "asymmetry": 0.36, "Vzz_axis": "towards a neighbouring N", "isotope": "55Mn", "quadrupole_coupling_size_MHz": 55.7, "highest_NQR_line_MHz": 16.3}, "N1": {"Vzz_1e21_V_per_m2": 3.48, "asymmetry": 0.36, "isotope": "14N", "quadrupole_coupling_size_MHz": 1.72, "highest_NQR_line_MHz": 1.44}, "N2": {"Vzz_1e21_V_per_m2": 3.6, "asymmetry": 0.73, "isotope": "14N", "quadrupole_coupling_size_MHz": 1.78, "highest_NQR_line_MHz": 1.66}, "N3": {"Vzz_1e21_V_per_m2": 0.68, "asymmetry": 0.72, "isotope": "14N", "quadrupole_coupling_size_MHz": 0.338, "highest_NQR_line_MHz": 0.314}, "N4": {"Vzz_1e21_V_per_m2": 3.71, "asymmetry": 0.42, "isotope": "14N", "quadrupole_coupling_size_MHz": 1.84, "highest_NQR_line_MHz": 1.57}}}, "structure": {"cell": {"a": 11.647, "b": 5.239, "c": 11.47}, "sites": [["Sr", "4c", 0.0558, 0.25, 0.1118], ["Sr", "4c", 0.2292, 0.25, 0.4763], ["Sr", "4c", 0.3614, 0.25, 0.1627], ["Sr", "4c", 0.4082, 0.25, 0.8196], ["Mn", "4c", 0.1349, 0.25, 0.8524], ["N", "4c", 0.0687, 0.25, 0.335], ["N", "4c", 0.1812, 0.25, 0.7133], ["N", "4c", 0.2328, 0.25, 0.9722], ["N", "4c", 0.4968, 0.25, 0.609]], "relaxed_in": "r²SCAN", "starting_structure": "a calculated one from the Materials Project"}, "ground_state": {"method": "r²SCAN", "program": "dft", "energy_above_hull_meV_per_atom": 46, "magnetic_order": "antiferromagnetic"}, "notes_on_the_results": {"notes": ["By Löwdin's projections, Mn's d orbitals hold 5.53 electrons, and dxy + dx²−y² − (dxz + dyz)/2 − dz² is +0.05, with z along the axis of Vzz. These counts move charge from anions to cations, so they compare only between sites with like neighbours, and to about 0.03 electron. A positive imbalance makes Vzz more positive, but uneven p orbitals, which aren't counted, often outweigh it.", "Where the asymmetry is near 1, Vzz's sign and axis say little.", "The remaining notes are on the crystal's structure and ground state.", "Learned potentials relaxed some other structures of this formula and put them higher, and DFT didn't calculate them, so one may still be lower.", "Without a U, the gap in r²SCAN of a compound with moments on an open d shell can be several times too narrow."]}, "run_times": {"this_property": ["r²SCAN single point with electric field gradients (72 atoms, 36 k-points, spin-polarised): 1.8 min on 16 vCPUs (AMD EPYC).", "r²SCAN single point (72 atoms, 36 k-points, spin-polarised): 3.6 min on 16 vCPUs (AMD EPYC).", "Together these used 87 vCPU-minutes."]}}